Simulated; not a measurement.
{"step": "Ta(CH3)3Cl2* → Ta(CH3)2Cl2* + CH3*", "covered_by": "H*, 21 in the cell, or 13.8 a nm²", "face": "TaSi₂(10-12)", "about": "Part of a network of reactions for the thermal atomic layer deposition of TaSi2 on itself. The slab was cut from the crystal at rev-vdW-DF2's lattice (a = 4.800, c = 6.586 Å), and is 7.6 Å thick, with its lowest 52% of atoms held and Si outermost. In rev-vdW-DF2 it had the lowest surface energy of 24 endings of 6 low-index faces that aren't polar, each in its smallest cell, at chemical potentials midway between those of the film's equilibria with its two neighbouring solids. In rev-vdW-DF2's tests of this slab with Cl, CO and an adatom, a finer k-mesh than the energies' moved an energy of adsorption by up to 0.009 eV (0.6%), a wider cell (where the site was the same) by 0.01 eV (0.7%), and more held layers by 0.06 eV (3.8%), where the percentages are of those energies' mean size.", "method": "Plane-wave PAW DFT in our DFT code. rev-vdW-DF2 made the structures and vibrations, from starts that learned potentials proposed, and r²SCAN+rVV10, optB88-vdW and RPBE are single points on those structures. optB88-vdW is close kin to rev-vdW-DF2, so their agreement shows little. RPBE has no dispersion, so it binds large fragments too weakly, to the slab and to each other. A star marks what is adsorbed. Energies are electronic, with no zero-point energy unless they say so. PET-MAD ran with D3 dispersion. The slab is Ta27Si60, with its lowest 45 atoms held, in a cell of 1.53 nm² by 27.5 Å, with a dipole correction. Its k-mesh is 2×2 shifted for structures and 3×3 shifted for energies, which are extrapolated from a Gaussian smearing of 0.2 eV. Each energy had a search for lower electronic states. rev-vdW-DF2's also tested for a magnet, and the other methods have spin only where it found one. In a bond or a structure the slab's atoms are marked (s) and the layer's (l), and z is from the slab's highest atom under the layer alone. Atoms count as bonded within 1.22 times the sum of their covalent radii plus 0.1 Å, and hollows of different stacking aren't told apart. Wavenumbers are with the slab held still, so by the reduced mass the stretch of a bond to one of its atoms is too low, by up to about half where that atom is much the lighter. The layer is held still too, so the stretch of a heavy atom's bond to one of its light atoms can be several times too low. The layer's copies are spectators, and whatever the equation names is added to them. Every structure has that same count, which stay whole on the slab but are arranged anew, and its energy is taken against the layer alone, as its own search arranged it, which needn't be the lowest way. What is added can squeeze the spectators into the rest of a small cell, which can cost more than on a wide face at this coverage. Only a metal atom that is added, bare or in a complex, may bond to spectators, and not if one of its ligands is their like. Any other bond to one counts as another species, and so as another step. Whether such a layer would form, or last at a process's temperature, isn't tested here. Each reactant and product is at its lowest found, in a cell of its own with the whole layer. But Ta(CH3)3Cl2* was sought by landing the free molecule, so a lower form may lie behind a barrier. A path may pass through such a form, and the values still count from the given one.", "the_layer_alone_in_rev-vdW-DF2": {"copies_by_their_bonds": {"H to 1 Si and 1 Ta": 13, "H to 1 Si": 7, "H to 2 Ta": 1}}, "search": "The learned potential PET-MAD began 18 scans and 40 guesses with the bonds half made, tried tops in 32 further arrangements of the spectators, and refined the lowest. DFT tried 2 of its lowest paths, and a lower one may exist. Moves between sites, of the spectators too, are taken to be faster than the step.", "known_errors": ["Against 15 barriers of small molecules on Ru, Rh, Ir and NiAl, derived from measurements (three are those of functionals that match molecular beams, one of them RPBE), the mean absolute error was 0.41 eV (46% of the mean size) in rev-vdW-DF2, 0.50 (55%) in r²SCAN+rVV10, 0.35 (39%) in optB88-vdW and 0.16 (18%) in RPBE. On average rev-vdW-DF2 put the 7 from the gas 0.56 eV (77%) too low, the 5 splittings on the surface 0.29 eV (31%) too low and the 3 recombinations 0.28 eV (22%) too high. In rev-vdW-DF2, 29 differences between them of over 0.2 eV (0.87 on average) were 58% off, and 86% had the right sign. So rev-vdW-DF2 missed our pass mark (0.2 eV and 25%, with differences under 50% off and 85% right in sign). RPBE met it. Trends between faces are barely tested. No measured case had a halogen, a precursor or a large ligand, or was on Mo or a silicide.", "In all 26 whole reactions that were checked against tabulated enthalpies (of metal halides, carbonyls and RuO₄), all four methods put the way from the gaseous precursor to the film too far uphill, by a mean 1.6 to 1.9 eV a molecule (47% to 57% of the mean size). Their spread doesn't show this error, and how it's shared among the steps is unknown.", "That check is of clean faces. Among spectators only two values were checked, water's binding among O on Ru and CO's barrier to burning among O on Rh (with 0.44 of a layer, against the measured 0.5), and the mean absolute error was 0.18 eV (20% of the mean size) in rev-vdW-DF2, 0.33 (37%) in r²SCAN+rVV10, 0.18 (21%) in optB88-vdW and 0.27 (30%) in RPBE. These are too few for a pass.", "A lower arrangement may exist. A fragment that is no step's reactant has seldom had such a start.", "Of 161 random states and tops on covered faces, a search twice as long from another seed found one lower by over 0.1 eV for 29 (18%), by 1.12 eV at most, and only a higher one for 25. It found one for 1 of the 2 that had none.", "In 14 random cases with no spin in the narrower cells, VASP's r²SCAN+rVV10 gave the saddles' heights over their two ends within 0.008 eV of this program's on average (1.0% of their mean size), and 0.04 eV at worst."], "outcome": "The top is a saddle that was converged on DFT's forces, with a negative curvature along its mode. DFT relaxations from its two sides gave the structures before and after it. Those could stop at 0.05 eV/Å, so either may be a shelf and no true minimum.", "top_above_the_reactants_eV": {"covered": {"rev-vdW-DF2": 0.93, "r²SCAN+rVV10": 0.96, "optB88-vdW": 1.02, "RPBE": 1.36, "range": "0.43 eV, 40% of their mean size (0.09 eV without RPBE)"}, "clean": {"rev-vdW-DF2": 0.3, "r²SCAN+rVV10": 0.32, "optB88-vdW": 0.29, "RPBE": 0.31}}, "top_above_the_free_molecule_eV": {"covered": {"rev-vdW-DF2": 0.34, "r²SCAN+rVV10": 0.34, "optB88-vdW": 0.27, "RPBE": 1.73, "range": "1.46 eV, 218% of their mean size (0.07 eV without RPBE)", "signs": "agree"}, "clean": {"rev-vdW-DF2": -0.95, "r²SCAN+rVV10": -0.94, "optB88-vdW": -0.8, "RPBE": 1.19}}, "rise_of_the_top_from_the_clean_face_eV": {"rev-vdW-DF2": 1.29, "r²SCAN+rVV10": 1.28, "optB88-vdW": 1.07, "RPBE": 0.54, "range": "0.75 eV, 72% of their mean size (0.22 eV without RPBE)", "signs": "agree"}, "rates": {"about": "By transition-state theory, at kT/h over the highest in free energy of the top and the two sides, with no tunnelling, diffusion or count of equivalent paths. Where two fragments meet, a constant is per site, and is to be multiplied by both coverages. The adsorbate's atoms vibrate harmonically on a rigid slab, with imaginary modes and those under 50 cm⁻¹ raised to that, which understates the entropy of what is loosely bound. They leave out the layer's own vibrations and the entropy of its arrangements. The products apart have no energy here, so no rise to them is counted.", "°C": [200, 300, 400], "forward": {"rev-vdW-DF2_zero_point_change_to_the_top_eV": 0.0, "rev-vdW-DF2_prefactor_over_the_top_at_300_°C_per_s": "2.0e+11", "log10_rate_constant_per_s": {"rev-vdW-DF2": [1.4, 3.1, 4.3], "r²SCAN+rVV10": [1.1, 2.9, 4.1], "optB88-vdW": [0.5, 2.4, 3.7], "RPBE": [-3.1, -0.6, 1.1], "range": [4.5, 3.7, 3.2], "range_without_RPBE": [0.9, 0.7, 0.6]}}, "from_the_gas": {"about": "Of an ideal gas that is trapped at every collision, and then either leaves or takes this step, on 15 sites a nm². It assumes a free way to where the path begins, which may be a ready hole in the layer, so the real chance may be orders of magnitude lower.", "collisions_per_site_and_s_at_10_Pa": [4700.0, 4300.0, 3900.0], "log10_chance_per_collision_if_the_way_in_is_free": {"rev-vdW-DF2": [-10.5, -9.7, -9.1], "r²SCAN+rVV10": [-10.5, -9.7, -9.1], "optB88-vdW": [-9.8, -9.1, -8.6], "RPBE": [-25.3, -21.9, -19.5], "range": [15.5, 12.8, 10.9], "range_without_RPBE": [0.7, 0.6, 0.5]}}}, "in_rev-vdW-DF2": {"apart": {"Ta(CH3)3Cl2*": "it lies clear of the slab"}, "along_the_path": {"before": {"eV_against_the_top_on_the_structures_mesh": -0.86, "parting_Ta1–C2_Å": 2.17, "bonded": "it lies clear of the slab"}, "top": {"eV_against_the_top_on_the_structures_mesh": 0.0, "parting_Ta1–C2_Å": 2.4, "bonded": "Ta to 1 Si; C to 1 Si; Ta to a spectator's H"}, "after": {"eV_against_the_top_on_the_structures_mesh": -1.32, "parting_Ta1–C2_Å": 4.67, "bonded": "Ta to 1 Si; C to 1 Si; Ta to a spectator's H (×2)"}}, "at_the_top": {"bonds_to_the_slab_Å": {"Ta1–Si(s)": [2.9], "C2–Si(s)": [2.09]}, "own_bonds_Å": {"Ta1–C2": 2.4, "Ta1–C6": 2.13, "Ta1–C10": 2.17, "Ta1–Cl14": 2.38, "Ta1–Cl15": 2.33}, "bader_charge_e": -0.19, "bader_charges_e": {"Ta1": 2.25, "C2": -0.73, "C6": -0.47, "C10": -0.42, "Cl14": -0.56, "Cl15": -0.55}, "work_function_eV": {"the_layer_alone": 4.7, "with_it": 4.57}, "wavenumbers_cm-1": "58i 32 47 52 77 85 98 128 144 152 173 195 227 257 274 285 307 340 371 408 510 539 601 617 632 685 694 1154 1168 1189 1339 1360 1366 1367 1386 1391 2851 2874 2906 2961 2981 2983 2995 3033 3048", "to_the_nearest_spectators_Å": ["Ta1–H(l) 1.93", "H9–H(l) 2.00", "H7–H(l) 2.06"], "structure_Å": "Ta1 0.00 0.00 2.52; C2 0.58 2.11 1.54; H3 0.70 3.06 0.99; H4 1.58 1.92 1.97; H5 -0.14 2.38 2.35; C6 -0.51 -2.07 2.51; H7 -1.56 -2.29 2.24; H8 -0.37 -2.35 3.57; H9 0.16 -2.70 1.90; C10 0.22 0.79 4.53; H11 1.26 1.08 4.75; H12 -0.47 1.60 4.80; H13 -0.03 -0.08 5.17; Cl14 -2.29 0.47 2.97; Cl15 2.24 -0.63 2.56; Si(s) -0.19 1.15 -0.14; H(l) -0.96 0.12 0.85; H(l) 1.74 -2.86 0.69; H(l) -3.18 -2.87 1.13"}}, "notes": ["Ta(CH3)3Cl2* is bound differently on the clean face (Ta to 3 Si and 3 Ta; C to 1 Si; C to 1 Ta; H to 1 Ta; Cl to 1 Ta (×2)), so the two faces' values are of unlike states.", "In RPBE the reactant lies above the free molecule at this structure, so barriers and rates from that state mean little there."], "notes_on_the_results": {"doubts": ["The top, with the layer, moves an atom of the slab by about 0.81 Å, so it doesn't simply lie on the face as that was cut."]}, "run_times": ["a search for a fragment's layers with the learned potential PET-MAD (123 atoms): 3,215 s on 16 vCPUs (AMD EPYC).", "anneals by molecular dynamics, and relaxations with a learned potential, and not DFT (108 atoms): 115 s on one shared H100.", "relaxations with a learned potential, and not DFT (108 atoms): 1 s on one shared H100.", "rev-vdW-DF2 relaxation of a slab in our DFT code, 5 runs (108 atoms): 78 to 233 s each on 16 vCPUs (AMD EPYC, Intel Xeon).", "rev-vdW-DF2 single point on a slab in our DFT code, with a search for lower electronic states, 4 runs (108 to 123 atoms): 32 to 641 s each on 16 vCPUs (AMD EPYC, Intel Xeon).", "a search for a fragment's poses with the learned potential PET-MAD (102 atoms): 1,146 s on 16 vCPUs (AMD EPYC).", "a search for a step's saddles with the learned potential PET-MAD, 2 runs (102 to 123 atoms): 1,246 to 2,647 s each on 16 vCPUs (AMD EPYC, Intel Xeon).", "a search for a fragment's poses among spectators with the learned potential PET-MAD (123 atoms): 1,249 s on 16 vCPUs (Intel Xeon).", "rev-vdW-DF2 search for a saddle and its ends in our DFT code, with the learned potential PET-MAD choosing the steps (123 atoms): 5,000 s on 16 vCPUs (Intel Xeon).", "r²SCAN+rVV10 single point on a slab in our DFT code, with a search for lower electronic states, 2 runs (108 to 123 atoms): 228 to 387 s each on 16 vCPUs (AMD EPYC, Intel Xeon).", "optB88-vdW single point on a slab in our DFT code, with a search for lower electronic states, 2 runs (108 to 123 atoms): 122 to 146 s each on 16 vCPUs (Intel Xeon).", "RPBE single point on a slab in our DFT code, with a search for lower electronic states, 2 runs (108 to 123 atoms): 64 to 93 s each on 16 vCPUs (AMD EPYC, Intel Xeon).", "rev-vdW-DF2 force constants of an adsorbate by finite differences in our DFT code, 3 runs (123 atoms): 1,051 to 1,138 s each on 16 vCPUs (Intel Xeon)."]}